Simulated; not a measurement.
{"formula": "BiFeOTe2", "space_group": "P1", "property": "altermagnetism and spin splitting", "method": {"name": "r²SCAN", "program": "dft", "known_error": "Its classing of a given order agreed with a second analysis for all 137 antiferromagnets in our tests, so it is as sure as the calculated order and structure."}, "notes": ["These values belong to the calculated collinear order, which may well not be the real one, and another order would have others.", "The values leave out spin–orbit coupling.", "The remaining notes are on the crystal's structure and ground state.", "r²SCAN can give a metal moments that are too large, or that the real one lacks, and can choose the wrong order."], "values": {"is_altermagnet": false, "largest_spin_moment_within_a_sphere_μB": 3.14}, "structure": {"cell": {"a": 4.001, "b": 6.114, "c": 9.897, "alpha": 90.23, "beta": 90.04, "gamma": 106.41}, "sites": [["Bi", "1a", 0, 0, 0], ["Bi", "1a", 0.3997, 0.0055, 0.3227], ["Fe", "1a", 0.2135, 0.5037, 0.1602], ["Fe", "1a", 0.7047, 0.5032, 0.663], ["O", "1a", 0.0559, 0.1792, 0.1994], ["O", "1a", 0.3499, 0.8292, 0.122], ["Te", "1a", 0.1016, 0.2195, 0.608], ["Te", "1a", 0.3033, 0.7884, 0.7162], ["Te", "1a", 0.6359, 0.3912, 0.9458], ["Te", "1a", 0.7625, 0.6172, 0.3767]], "relaxed_in": "r²SCAN", "starting_structure": "a calculated one, made by putting other elements into a structure from the Materials Project or the Crystallography Open Database and relaxing it with the learned potential PET-OMat"}, "ground_state": {"method": "r²SCAN", "program": "dft", "energy_above_hull_meV_per_atom": 271, "magnetic_order": "antiferromagnetic"}, "notes_on_the_results": {"notes": ["In the calculated order, spins are opposed in all of the Fe1–Fe1 pairs at 4.00 Å and in all of the Fe2–Fe2 pairs at 4.00 Å. An element's sites are numbered as they come in the structure. The real crystal's pattern can be another.", "It isn't an altermagnet, since a translation takes one spin's atoms to the other's, which makes the two spins' bands the same at every k-point. None of the orders that were searched is one.", "The remaining notes are on the crystal's structure and ground state.", "The crystal's relaxation began in space group C2/m with 10 atoms in the primitive cell, and didn't keep that symmetry."]}}